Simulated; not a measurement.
{"formula": "ScRu2B3", "space_group": "Cmcm", "property": "electric field gradients and quadrupole couplings", "method": {"name": "r²SCAN", "program": "dft", "known_error": "In our tests on 74 crystals, none a known magnet or with a U, 83 quadrupole couplings lay typically 10% from the measured ones, but small ones can be far off, and in four salts with nearly degenerate d orbitals Fe's Mössbauer splittings were mostly 1.6 to 3 times too large."}, "notes": ["The gradients are for atoms at rest. Vzz is the tensor's principal value of largest size. A coupling is the size of eQVzz/h, for the isotope's tabulated quadrupole moment Q (Stone, IAEA, INDC(NDS)-0833, 2021). A site's number counts its element's sites in the structure's order.", "The gradients are those of the magnetic state, whose order, uneven filling of the orbitals or slight distortion can give a site a gradient or an asymmetry that the structure's symmetry forbids. Where it makes a site's atoms differ, the largest is given. An NQR line leaves out the hyperfine field of that order, which would split it."], "caution": "Some of these results are doubtful; see the notes after them.", "values": {"sites": {"Sc": {"Vzz_1e21_V_per_m2": 1.73, "asymmetry": 0.05, "isotope": "45Sc", "quadrupole_coupling_size_MHz": 9.22, "highest_NQR_line_MHz": 1.98}, "Ru1": {"Vzz_1e21_V_per_m2": -8.96, "asymmetry": 0.19, "isotope": "101Ru", "quadrupole_coupling_size_MHz": 99.6, "highest_NQR_line_MHz": 29.7}, "Ru2": {"Vzz_1e21_V_per_m2": 10.5, "asymmetry": 0.44, "isotope": "101Ru", "quadrupole_coupling_size_MHz": 117, "highest_NQR_line_MHz": 34.0}, "B1": {"Vzz_1e21_V_per_m2": 0.15, "asymmetry": 0.1, "Vzz_axis": "along b", "isotope": "11B", "quadrupole_coupling_size_MHz": 0.151, "highest_NQR_line_MHz": 0.076}, "B2": {"Vzz_1e21_V_per_m2": -0.66, "asymmetry": 0.02, "Vzz_axis": "at 13° to its shortest bond (to B)", "isotope": "11B", "quadrupole_coupling_size_MHz": 0.649, "highest_NQR_line_MHz": 0.325}}}, "structure": {"cell": {"a": 3.011, "b": 15.366, "c": 5.462}, "sites": [["Sc", "4c", 0, 0.3738, 0.25], ["Ru", "4a", 0, 0, 0], ["Ru", "4c", 0, 0.162, 0.25], ["B", "4c", 0, 0.5501, 0.25], ["B", "8f", 0, 0.2441, 0.593]], "relaxed_in": "r²SCAN", "starting_structure": "a calculated one from the Open Quantum Materials Database"}, "ground_state": {"method": "r²SCAN", "program": "dft", "energy_above_hull_meV_per_atom": 13, "magnetic_order": "ferromagnetic", "kind_of_order_is_decided_in_this_method": false}, "notes_on_the_results": {"notes": ["By Löwdin's projections, B1's p orbital along the axis of Vzz holds 0.87 electrons, and the two across it 0.85 each on average; B2's p orbital along the axis of Vzz holds 0.89 electrons, and the two across it 0.86 each on average. These counts move charge from anions to cations, so they compare only between sites with like neighbours, and to about 0.03 electron. In our tests an imbalance of under 0.2 electron followed the gradient poorly.", "At Sc, Ru1 and Ru2, a coarser mesh of k-points may change the gradient by up to a quarter, or by 0.04 × 10²¹ V/m² where it is small.", "The remaining notes are on the crystal's structure and ground state.", "The magnetic order is undecided, since the lowest states are too close to rank with confidence. DFT often gives a metal weak moments that the real one lacks, so this one's may not be real."]}, "run_times": {"this_property": ["r²SCAN single point with electric field gradients, 2 runs (12 atoms, spin-polarised): 33 s (864 k-points) and 48 s (1,440 k-points) on 16 vCPUs (AMD EPYC).", "r²SCAN single point (12 atoms, 864 k-points, spin-polarised): 42 s on 16 vCPUs (AMD EPYC).", "Together these used 33 vCPU-minutes."]}}